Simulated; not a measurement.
{"formula": "YMgIn2", "space_group": "P4/mmm", "property": "Bader charges", "method": {"name": "r²SCAN, with Bader's analysis of the density", "program": "our DFT code", "known_error": "In our tests on over 100 crystals, our DFT code's and VASP's mean charges of an element differed by 0.01 e in the median, and by about 0.3 e at most, in perchlorates, where our DFT code's match a calculation with all the electrons."}, "notes": ["A Bader charge is not an oxidation state: in a salt it's usually smaller, and in an alloy it also counts how the atoms share the space.", "Our own script averages the atoms' charges, and gives any maximum of the density on a bond between two like atoms of a non-metal or metalloid to those atoms.", "Electrons between the atoms, as in an electride, count as an atom's unless the density has a maximum there."], "structure": {"cell": {"a": 4.622, "c": 4.486}, "sites": [["Y", "1a", 0, 0, 0], ["Mg", "1c", 0.5, 0.5, 0], ["In", "2e", 0, 0.5, 0.5]], "relaxed_in": "r²SCAN", "starting_structure": "a calculated one from the Alexandria database"}, "values": {"mean_charges_e": {"Y": 1.38, "Mg": 1.31, "In": -1.35}, "mean_basin_volumes_Å3": {"Y": 17.9, "Mg": 9.0, "In": 34.5}}, "ground_state": {"method": "r²SCAN", "program": "our DFT code", "energy_above_hull_meV_per_atom": 0, "magnetic_order": "none"}, "run_times": {"this_property": ["Our DFT code, r²SCAN single point with Bader charges (4 atoms, 2,178 k-points): 18 s on 4 vCPUs (AMD EPYC)."]}}